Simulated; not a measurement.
{"series": "Fe on C's site in different crystals", "what_changes": "the host, in order of its band gap", "about": "These values are gathered from the members' own records, and the series may have further members that aren't given here. A pair of members is compared in the methods that have both. The methods disagree on it if two put it in opposite orders, each by more than any stated margin, and it's otherwise too close to tell if one is within that margin. Signs are counted likewise. A percentage is null where the mean size is within the margin. Agreement between methods doesn't show that they're right.", "quantities": [{"quantity": "the donor level, at which it stops being positive, in eV below the conduction-band bottom", "methods_and_checks": ["Each member is one guest atom in a supercell at one k-point, corrected for the cell's size, and usually by a larger cell in r²SCAN, which in narrow gaps has four. With VASP its structures were searched for in PBEsol and relaxed in r²SCAN, with rVV10 where that is named. The hybrids HSE06 and DD-RSH-CAM, in our DFT code, start mainly from those and from each other's, and r²SCAN's levels are set against HSE06's band edges, so the three aren't independent. Spin–orbit coupling is left out. Where an element has several sites, members may be on different ones. A value that isn't settled is left out, and the members' own records have further doubts. On 104 measured levels r²SCAN was 14% of the gap off on average, which passed our mark. It missed on 3d metals on a site and in Ge. On 105 measured levels HSE06 was 13% of the gap off on average, which passed our mark. It missed on 3d metals on a site, on interstitials and in Ge. On 98 measured levels DD-RSH-CAM was 16% of the gap off on average, which passed our mark. It missed on 3d metals on a site, on interstitials, in Ge, on single acceptors, on interstitial hydrogen and on 3d metals. The tests of the method as it's run here weren't blind: the calculation, and our rules for which values count, were refined after results on those cases had been seen, though nothing was fitted to them. In earlier blind tests against measurement, all three passed our mark on hydrogen and missed it on single donors, and r²SCAN passed it on 3d metals and missed it on single acceptors. A level in the gap is never negative, so the tally of signs says nothing here."], "members": [{"member": "SiC (F-43m)", "note": "It isn't settled in DD-RSH-CAM.", "r²SCAN": 0.5, "HSE06": 0.32}, {"member": "SiC (P6_3mc)", "r²SCAN": 1.41, "HSE06": 1.25, "DD-RSH-CAM": 0.76}, {"member": "C (Fd-3m)", "r²SCAN": 4.8, "HSE06": 4.89, "DD-RSH-CAM": 4.82}, {"member": "Si2CN4 (Aea2)", "r²SCAN": 4.46, "HSE06": 4.67, "DD-RSH-CAM": 5.17}], "agreement": {"margin": 0.05, "all methods": {"on_each_member's_sign": {"agree": 4, "disagree": 0}, "on_each_pair's_order": {"agree": 5, "disagree": 1}}, "HSE06 against r²SCAN": {"on_each_member's_sign": {"agree": 4, "disagree": 0}, "on_each_pair's_order": {"agree": 6, "disagree": 0}, "mean_difference": -0.01, "mean_absolute_difference_as_percent_of_the_mean_size": 5.7, "mean_absolute_difference_in_changes_between_members_as_percent_of_their_mean_size": 8.9}, "DD-RSH-CAM against r²SCAN": {"on_each_member's_sign": {"agree": 3, "disagree": 0}, "on_each_pair's_order": {"agree": 2, "disagree": 1}, "mean_difference": 0.0267, "mean_absolute_difference_as_percent_of_the_mean_size": 12.9, "mean_absolute_difference_in_changes_between_members_as_percent_of_their_mean_size": 40.1}}}, {"quantity": "the acceptor level, at which it turns negative, in eV above the valence-band top", "methods_and_checks": ["Each member is one guest atom in a supercell at one k-point, corrected for the cell's size, and usually by a larger cell in r²SCAN, which in narrow gaps has four. With VASP its structures were searched for in PBEsol and relaxed in r²SCAN, with rVV10 where that is named. The hybrids HSE06 and DD-RSH-CAM, in our DFT code, start mainly from those and from each other's, and r²SCAN's levels are set against HSE06's band edges, so the three aren't independent. Spin–orbit coupling is left out. Where an element has several sites, members may be on different ones. A value that isn't settled is left out, and the members' own records have further doubts. On 104 measured levels r²SCAN was 14% of the gap off on average, which passed our mark. It missed on 3d metals on a site and in Ge. On 105 measured levels HSE06 was 13% of the gap off on average, which passed our mark. It missed on 3d metals on a site, on interstitials and in Ge. On 98 measured levels DD-RSH-CAM was 16% of the gap off on average, which passed our mark. It missed on 3d metals on a site, on interstitials, in Ge, on single acceptors, on interstitial hydrogen and on 3d metals. The tests of the method as it's run here weren't blind: the calculation, and our rules for which values count, were refined after results on those cases had been seen, though nothing was fitted to them. In earlier blind tests against measurement, all three passed our mark on hydrogen and missed it on single donors, and r²SCAN passed it on 3d metals and missed it on single acceptors. A level in the gap is never negative, so the tally of signs says nothing here."], "members": [{"member": "SiC (F-43m)", "note": "None was found in HSE06. None is counted, though there may be one, in r²SCAN and DD-RSH-CAM."}, {"member": "SiC (P6_3mc)", "note": "It is (0/−2) in r²SCAN and HSE06.", "r²SCAN": 3.06, "HSE06": 2.96, "DD-RSH-CAM": 2.95}, {"member": "C (Fd-3m)", "r²SCAN": 4.2, "HSE06": 3.99, "DD-RSH-CAM": 3.95}, {"member": "Si2CN4 (Aea2)", "r²SCAN": 3.24, "HSE06": 2.9, "DD-RSH-CAM": 3.7}], "agreement": {"margin": 0.05, "all methods": {"on_each_member's_sign": {"agree": 3, "disagree": 0}, "on_each_pair's_order": {"agree": 2, "disagree": 1}}, "HSE06 against r²SCAN": {"on_each_member's_sign": {"agree": 3, "disagree": 0}, "on_each_pair's_order": {"agree": 2, "disagree": 1}, "mean_difference": -0.217, "mean_absolute_difference_as_percent_of_the_mean_size": 6.2, "mean_absolute_difference_in_changes_between_members_as_percent_of_their_mean_size": 21.1}, "DD-RSH-CAM against r²SCAN": {"on_each_member's_sign": {"agree": 3, "disagree": 0}, "on_each_pair's_order": {"agree": 3, "disagree": 0}, "mean_difference": 0.0333, "mean_absolute_difference_as_percent_of_the_mean_size": 7.8, "mean_absolute_difference_in_changes_between_members_as_percent_of_their_mean_size": 62.3}}}, {"quantity": "formation energy from the elements at 0 K, with the Fermi level in mid-gap, in eV", "methods_and_checks": ["The guest comes from its element at 0 K, and any atom that it replaces returns to its own, so no compound limits their chemical potentials. The Fermi level is in the middle of HSE06's gap, and each method has its own lowest charge there. The elements have r²SCAN's structures and magnetic orders in each method, but for weak moments and moves worth under 0.05 eV, and any change that r²SCAN found in a larger supercell is added in each. Unless it's noted otherwise, the r²SCAN and rev-vdW-DF2 values are VASP's, shifted by our DFT code's difference from it on single points in r²SCAN. The HSE06 value comes from the same code and supercells as its levels, with no dispersion forces. The rev-vdW-DF2 value comes from single points in VASP on r²SCAN's structures and spins, at each charge within 0.5 eV of the lowest in r²SCAN. HSE06's and rev-vdW-DF2's formation energies haven't been checked against measurements."], "members": [{"member": "SiC (F-43m)", "note": "The charge in mid-gap is +1 in r²SCAN, +2 in HSE06, +1 in rev-vdW-DF2. HSE06's value rests on elemental Fe, and a hybrid is poorly suited to a magnetic metal.", "r²SCAN": 4.96, "HSE06": 5.1, "rev-vdW-DF2": 4.46}, {"member": "SiC (P6_3mc)", "note": "The charge in mid-gap is +1 in r²SCAN, +1 in HSE06, 0 in rev-vdW-DF2. HSE06's value rests on elemental Fe, and a hybrid is poorly suited to a magnetic metal.", "r²SCAN": 5.5, "HSE06": 5.67, "rev-vdW-DF2": 4.84}, {"member": "C (Fd-3m)", "note": "HSE06's value rests on elemental Fe, and a hybrid is poorly suited to a magnetic metal.", "r²SCAN": 6.32, "HSE06": 6.73, "rev-vdW-DF2": 6.18}, {"member": "Si2CN4 (Aea2)", "note": "HSE06's value rests on elemental Fe, and a hybrid is poorly suited to a magnetic metal.", "r²SCAN": 3.98, "HSE06": 4.02, "rev-vdW-DF2": 4.0}], "agreement": {"margin": 0.1, "all methods": {"on_each_member's_sign": {"agree": 4, "disagree": 0}, "on_each_pair's_order": {"agree": 6, "disagree": 0}}, "HSE06 against r²SCAN": {"on_each_member's_sign": {"agree": 4, "disagree": 0}, "on_each_pair's_order": {"agree": 6, "disagree": 0}, "mean_difference": 0.19, "mean_absolute_difference_as_percent_of_the_mean_size": 3.7, "mean_absolute_difference_in_changes_between_members_as_percent_of_their_mean_size": 15.1}, "rev-vdW-DF2 against r²SCAN": {"on_each_member's_sign": {"agree": 4, "disagree": 0}, "on_each_pair's_order": {"agree": 6, "disagree": 0}, "mean_difference": -0.32, "mean_absolute_difference_as_percent_of_the_mean_size": 6.4, "mean_absolute_difference_in_changes_between_members_as_percent_of_their_mean_size": 31.7}}}]}